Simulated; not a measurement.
{"formula": "CuIn2AsTe2", "space_group": "I-4m2", "property": "lattice thermal conductivity", "of": {"temperature_K": 300}, "method": {"name": "the phonons' Boltzmann equation with three-phonon, four-phonon and isotope scattering, and wave-like tunnelling between branches, on forces from r²SCAN+rVV10", "program": "The DFT code, phono3py 4.13 and FourPhonon 1.3, with our own scripts for the force constants", "known_error": "In our test of r²SCAN near 300 K on 44 crystals that are bonded in three dimensions, it lay typically 13% above single crystals' measured values and 50% above polycrystals', and one in ten was off by a factor of 2."}, "notes": ["The crystal is taken as perfectly ordered, and any mixing of its elements on one kind of site, as in a solid solution, would usually lower the conductivity, and greatly if their masses differ widely.", "The conductivity is a mean over directions, for the perfect lattice as it is at 0 K, whether or not that survives to this temperature.", "The force constants were fitted to the forces in 156 randomly displaced supercells, without the long-range forces of Born charges, for which the crystal's gap in r²SCAN+rVV10 is too narrow.", "The strongest bonds set the cubic forces' share, which says little of a loosely held atom.", "The carriers' medians are weighted by the heat that each mode carries, and that of the free path needn't be the product of the other two. These medians follow whichever modes still carry the heat, so more scattering can raise them.", "Branches are counted from the lowest at each wavevector.", "The phonons' mesh has 1,734 wavevectors, and a listed mode's share of the heat is that of all its equivalent wavevectors together. The modes nearest Γ also stand for the longer waves that the mesh misses, so their shares, and those of the lowest frequencies, depend on the mesh. The four-phonon rates are sampled at random, so the lifetime and share of a mode that is scattered mostly that way can be far off.", "Tunnelling between branches is in the conductivity, and is left out of the shares of the heat and of the medians.", "The grains' walls are taken to scatter every phonon. The values by axis within one grain have the bulk crystal's tunnelling.", "Wavevectors q are in the reciprocal axes of the conventional cell.", "The values leave out spin–orbit coupling.", "The remaining notes are on the crystal's structure and ground state.", "r²SCAN+rVV10 puts Cu's and Ag's filled d levels too high, so such a compound's gap is typically 0.6 to 1.1 eV too narrow, and can close.", "With spin–orbit coupling a gap in r²SCAN+rVV10 is usually too narrow, so it needn't be nearer the real one than the gap without."], "structure": {"cell": {"a": 4.356, "c": 18.507}, "sites": [["Cu", "2a", 0, 0, 0], ["In", "4e", 0, 0, 0.3309], ["As", "2c", 0, 0.5, 0.25], ["Te", "4f", 0, 0.5, 0.5735]], "relaxed_in": "r²SCAN+rVV10", "starting_structure": "a calculated one, made by putting other elements into a structure from the Materials Project or the Crystallography Open Database and relaxing it with the learned potential PET-OMat"}, "values": {"conductivity_W_per_m_K": 8.7, "conductivity_by_axis_W_per_m_K": {"a": 9.8, "b": 9.8, "c": 6.6}, "isotopically_pure_conductivity_W_per_m_K": 8.8, "conductivity_in_100_nm_grains_W_per_m_K": 4.1, "conductivity_by_axis_within_one_100_nm_grain_W_per_m_K": {"a": 4.8, "b": 4.8, "c": 2.7}, "frequency_below_which_heat_is_carried_in_100_nm_grains_cm-1": {"50%": 49, "90%": 93}, "percent_of_heat_by_the_lowest_three_branches_in_100_nm_grains": 49, "lattice_thermal_diffusivity_mm2_per_s": 6.4, "isochoric_heat_capacity_MJ_per_m3_K": 1.36, "heat_carriers": {"median_free_path_nm": 130, "median_speed_km_per_s": 1.9, "median_lifetime_ps": 63, "percent_of_heat_capacity_that_carries_half_the_heat": 1.3}, "frequency_below_which_heat_is_carried_cm-1": {"50%": 34, "90%": 72}, "percent_of_heat_by_frequency_cm-1": {"0 to 10": 2, "10 to 20": 23, "20 to 30": 21, "30 to 40": 13, "40 to 50": 12, "50 to 60": 11, "60 to 70": 5, "70 to 80": 5, "80 to 90": 3, "90 to 100": 2, "over 100": 4}, "percent_of_heat_by_branch": {"1": 26, "2": 23, "3": 20, "4": 6, "5": 6, "6": 4, "7 to 18": 15}, "modes_that_carry_the_most_heat": [{"branch": 3, "at": "q = (1/17, 0, 0)", "equivalent_wavevectors": 4, "frequency_cm-1": 18, "speed_km_per_s": 3.9, "lifetime_ps": 290, "percent_of_heat": 4.3}, {"branch": 2, "at": "q = (1/17, 0, 0)", "equivalent_wavevectors": 4, "frequency_cm-1": 10, "speed_km_per_s": 2.3, "lifetime_ps": 530, "percent_of_heat": 2.8}, {"branch": 3, "at": "q = (1/17, 0, 1/3)", "equivalent_wavevectors": 8, "frequency_cm-1": 30, "speed_km_per_s": 3.9, "lifetime_ps": 77, "percent_of_heat": 2.5}, {"branch": 3, "at": "q = (1/17, 1/17, 0)", "equivalent_wavevectors": 4, "frequency_cm-1": 23, "speed_km_per_s": 3.5, "lifetime_ps": 190, "percent_of_heat": 2.1}, {"branch": 1, "at": "q = (2/17, 1/17, 1/3)", "equivalent_wavevectors": 16, "frequency_cm-1": 19, "speed_km_per_s": 1.9, "lifetime_ps": 180, "percent_of_heat": 2.0}, {"branch": 1, "at": "q = (1/17, 0, 0)", "equivalent_wavevectors": 4, "frequency_cm-1": 7, "speed_km_per_s": 1.5, "lifetime_ps": 850, "percent_of_heat": 1.9}, {"branch": 2, "at": "q = (2/17, 1/17, 1/3)", "equivalent_wavevectors": 16, "frequency_cm-1": 24, "speed_km_per_s": 2.1, "lifetime_ps": 130, "percent_of_heat": 1.9}, {"branch": 1, "at": "q = (1/17, 0, 1/3)", "equivalent_wavevectors": 8, "frequency_cm-1": 13, "speed_km_per_s": 1.8, "lifetime_ps": 270, "percent_of_heat": 1.8}], "heat_capacity_weighted_anharmonic_linewidth_percent_of_frequency": 1.4, "cubic_forces_at_classical_thermal_displacements_percent_of_harmonic": 21, "four_phonon_percent_of_heat_carrying_phonons_scattering": 18, "tunnelling_percent_of_conductivity": 1}, "ground_state": {"method": "r²SCAN+rVV10", "program": "dft", "energy_above_hull_meV_per_atom": 2, "magnetic_order": "none"}, "notes_on_the_results": {"notes": ["The conductivity would be 25% higher without four-phonon scattering, and 2% lower in the relaxation-time approximation.", "Our own correction for the longest sound waves, which phono3py's mesh samples poorly, gives 10% of the conductivity.", "By the fitted force constants, the lowest optical mode at Γ is 42 cm⁻¹, moving the atoms mostly perpendicular to c, with 39% of its kinetic energy on In, 25% on Te, 18% on Cu and 18% on As; and the lowest mode of the waves that double the cell, at the zone-boundary point q = (0, 0, 1), is 32 cm⁻¹, moving the atoms mostly perpendicular to c, with 42% of its kinetic energy on Te, 37% on In and 13% on Cu. Under 40 cm⁻¹ the fit can be off by tens of cm⁻¹, and can hide a weak instability.", "A separate calculation of its harmonic spectrum, by frozen waves, found no imaginary mode at its own wavevectors."]}, "run_times": {"this_property": ["Drawing of randomly displaced supercells: 1 s on 4 vCPUs (AMD EPYC).", "r²SCAN+rVV10 single point, 12 runs (30 atoms): from 3 s to 4 s (both of those: 3×3×3 k-mesh) on one H100 GPU, summing to 43 s.", "r²SCAN+rVV10 single point, 90 runs: from 9 s (18 atoms, 36 k-points) to 1.8 min (30 atoms, 36 k-points) on 16 vCPUs, summing to 31 min.", "r²SCAN+rVV10 single point, 58 runs: from 25 s (18 atoms, 36 k-points) to 6.1 min (30 atoms, 4×4×4 k-mesh) on 4 vCPUs, summing to 72 min.", "phono3py and FourPhonon, phonon Boltzmann transport with three-phonon scattering and randomly sampled four-phonon processes, after a fit of force constants to given forces (6 atoms, 1,734 three-phonon q-points): 3.0 min on 16 vCPUs (AMD EPYC).", "Together these used 14 vCPU-hours and 43 s of an H100."]}}